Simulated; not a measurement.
{"formula": "BaNi2(AsO4)2", "space_group": "R-3", "property": "effective masses", "method": {"name": "r²SCAN+U without spin–orbit coupling or phonons, as the bare bands' conductivity masses, averaged over each edge's carriers at 300 K", "program": "The DFT code and BoltzTraP2 26.3.1"}, "notes": ["A carrier's mass is the harmonic mean over directions.", "The distance to the next band is the least at one k-point, among the states within 0.1 eV of the edge.", "The masses are averaged over magnetic domains.", "The moments are held in their order, which a real crystal may have lost at 300 K. Another order, even of nearly the same energy, can halve or double a heavy mass.", "These masses can depend strongly on the U, and with the same U two codes differed by a quarter in one of our tests. Real carriers in such a crystal may hop as small polarons, which are left out.", "The remaining notes are on the crystal's structure and ground state.", "In our tests on oxides of divalent Mn or Ni, the gap in r²SCAN with a U was mostly too narrow, by up to 1.8 eV.", "r²SCAN+U can choose the wrong magnetic order, or give one to a crystal that really has none."], "caution": "Some of these results are doubtful; see the notes after them.", "structure": {"cell": {"a": 4.961, "c": 23.681}, "sites": [["Ba", "3a", 0, 0, 0], ["Ni", "6c", 0, 0, 0.1688], ["As", "6c", 0, 0, 0.4268], ["O", "6c", 0, 0, 0.3566], ["O", "18f", 0.0099, 0.3341, 0.1157]], "relaxed_in": "r²SCAN+U (U = 2.4 eV on Ni)", "starting_structure": "a measured one from the Crystallography Open Database"}, "values": {"electron_mass_mₑ": 0.44, "electron_masses_by_direction_mₑ": {"in the ab plane": 0.41, "along c": 0.51}, "electron_density_of_states_mass_mₑ": 0.43, "effective_density_of_conduction_states_at_300_K_per_cm3": 7.1e+18, "distance_to_the_next_conduction_band_of_its_spin_eV": 0.46, "hole_mass_mₑ": 6.3, "hole_masses_by_direction_mₑ": {"in the ab plane": 6.8, "along c": 5.5}, "hole_density_of_states_mass_mₑ": 5.5, "effective_density_of_valence_states_at_300_K_per_cm3": 3.2e+20, "distance_to_the_next_valence_band_of_its_spin_eV": 0.04}, "ground_state": {"method": "r²SCAN+U", "program": "dft", "energy_above_hull_meV_per_atom": 0, "magnetic_order": "antiferromagnetic"}, "notes_on_the_results": {"notes": ["The magnetic cell is twice as large as the crystal's primitive cell. That folds the bands, so the next band can be the same one, brought from another wavevector."], "on_the_method": {"known_error": "We have no test on magnets or on bands as narrow as its holes', whose masses depend strongly on the functional and the U, and whose real carriers often hop as small polarons."}}, "run_times": {"this_property": ["r²SCAN+U single point with band energies, 5 runs (26 atoms, 128 k-points, spin-polarised): from 62 s (bands at 91 k-points) to 6.6 min (bands at 287 k-points) on 16 vCPUs, summing to 13 min.", "BoltzTraP2, band interpolation and Boltzmann transport (26 atoms, 14 bands, 566 irreducible k-points): 10 s on 4 vCPUs (Intel Xeon).", "Together these used 3.4 vCPU-hours."]}}